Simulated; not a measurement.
{"formula": "Ca3AlBi3", "space_group": "Cmce", "property": "electric field gradients and quadrupole couplings", "method": {"name": "r²SCAN+rVV10", "program": "dft", "known_error": "In our tests on 74 crystals, 83 quadrupole couplings of various elements lay typically 10% from the measured ones, and within 25% four times in five, though small ones can be far off."}, "notes": ["The gradients are for atoms at rest. Vzz is the tensor's principal value of largest size. A coupling is the size of eQVzz/h, for the isotope's tabulated quadrupole moment Q (Stone, IAEA, INDC(NDS)-0833, 2021, and for Bi arXiv:2503.19488). A site's number counts its element's sites in the structure's order. The gradients are calculated with harder PAW data than usual, which can change the gradients at elements other than Bi by about a tenth.", "Spin–orbit coupling is left out, which can move the gradients at and beside Bi. In our tests it moved some heavy elements' by next to nothing, and Bi's in Bi₂Se₃ by over half.", "The remaining notes are on the crystal's structure and ground state.", "Without spin–orbit coupling, the gap in r²SCAN+rVV10 of a compound of Pb, Bi or Po can be far wider than the real one, as it is in PbTe and Bi₂Te₃.", "With spin–orbit coupling a gap in r²SCAN+rVV10 is usually too narrow, so it needn't be nearer the real one than the gap without."], "caution": "Some of these results are doubtful; see the notes after them.", "values": {"sites": {"Ca1": {"Vzz_1e21_V_per_m2": -1.03, "asymmetry": 0.69, "isotope": "43Ca", "quadrupole_coupling_size_MHz": 1.02, "highest_NQR_line_MHz": 0.207}, "Ca2": {"Vzz_1e21_V_per_m2": -0.68, "asymmetry": 0.87, "isotope": "43Ca", "quadrupole_coupling_size_MHz": 0.669, "highest_NQR_line_MHz": 0.132}, "Al": {"Vzz_1e21_V_per_m2": -0.68, "asymmetry": 0.17, "isotope": "27Al", "quadrupole_coupling_size_MHz": 2.41, "highest_NQR_line_MHz": 0.719}, "Bi1": {"Vzz_1e21_V_per_m2": -36.3, "asymmetry": 0.45, "Vzz_axis": "at 89° to its shortest bond (to Al)", "isotope": "209Bi", "quadrupole_coupling_size_MHz": 371, "highest_NQR_line_MHz": 60.8}, "Bi2": {"Vzz_1e21_V_per_m2": 37.0, "asymmetry": 0.32, "Vzz_axis": "towards a neighbouring Al", "isotope": "209Bi", "quadrupole_coupling_size_MHz": 378, "highest_NQR_line_MHz": 62.4}}}, "structure": {"cell": {"a": 20.029, "b": 6.748, "c": 13.183}, "sites": [["Ca", "8f", 0, 0.1949, 0.1416], ["Ca", "16g", 0.1771, 0.203, 0.8732], ["Al", "8d", 0.4129, 0, 0], ["Bi", "8f", 0, 0.2234, 0.3837], ["Bi", "16g", 0.1624, 0.2256, 0.6278]], "relaxed_in": "r²SCAN+rVV10", "starting_structure": "a calculated one from the Alexandria database"}, "ground_state": {"method": "r²SCAN+rVV10", "program": "dft", "energy_above_hull_meV_per_atom": 29, "magnetic_order": "none"}, "notes_on_the_results": {"notes": ["By Löwdin's projections, Bi1's p orbital along the axis of Vzz holds 1.48 electrons, and the two across it 1.22 each on average; Bi2's p orbital along the axis of Vzz holds 1.17 electrons, and the two across it 1.46 each on average. These counts move charge from anions to cations, so they compare only between sites with like neighbours, and to about 0.03 electron. In our tests such counts followed large changes of a gradient, but not always those of about 10%.", "Where the asymmetry is near 1, Vzz's sign and axis say little.", "The remaining notes are on the crystal's structure and ground state.", "The crystal lies 29 meV per atom above another structure of this formula, one built by analogy with a form of Ca₃AlSb₃, in space group Pnma."]}, "run_times": {"this_property": ["r²SCAN+rVV10 single point with electric field gradients (28 atoms, 48 k-points, 800 eV cutoff): 82 s on 16 vCPUs (Intel Xeon).", "r²SCAN+rVV10 single point (28 atoms, 48 k-points): 53 s on 16 vCPUs (Intel Xeon).", "Together these used 36 vCPU-minutes."]}}